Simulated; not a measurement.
{"formula": "YSc2MgCu4", "space_group": "R-3m", "property": "relaxed structure and formation energy", "method": {"name": "r²SCAN", "program": "dft", "known_error": "On alloys and other crystals with few anions or none in our tests, it missed measured formation enthalpies by 0.05 eV per atom and volumes by 1.5% on average. Its competing phases and elements may have used any of our builds. Put on one zero, their energies agreed within 0.13 meV per atom in nine of ten, but about one magnetic run in fifty ended in another state."}, "notes": ["A learned potential took the relaxation's first steps, and DFT finished it. No distortion of lower symmetry was looked for, except any that an order of spins or orbitals brings, so the crystal may be unstable against one.", "The hull is built from a list of measured and predicted phases of these elements, in the same method. Most of those were relaxed by a learned potential and then loosely by DFT, which in a few left the potential's cell as it was.", "In our tests the cohesive energies of 22 transition metals missed by 0.4 eV per atom on average, and a compound carries its elements' errors in proportion.", "The states at the Fermi level are averaged over about 0.1 eV.", "A label such as Cu1 counts that element's sites, in the structure's order.", "Our list of phases has no other structure of this formula, so none was compared."], "structure": {"cell": {"a": 4.552, "c": 23.574}, "sites": [["Y", "3a", 0, 0, 0], ["Sc", "6c", 0, 0, 0.2428], ["Mg", "3b", 0, 0, 0.5], ["Cu", "6c", 0, 0, 0.1233], ["Cu", "6c", 0, 0, 0.3889]], "relaxed_in": "r²SCAN", "before_relaxation": {"source": "a calculated one from the Alexandria database", "space_group": "R-3m", "cell": {"a": 4.613, "c": 23.351}, "sites": [["Y", "3a", 0, 0, 0], ["Sc", "6c", 0, 0, 0.2442], ["Mg", "3b", 0, 0, 0.5], ["Cu", "6c", 0, 0, 0.1245], ["Cu", "6c", 0, 0, 0.3847]]}}, "values": {"formation_energy_eV_per_atom": -0.19, "energy_above_hull_meV_per_atom": 52, "cohesive_energy_eV_per_atom": 3.87, "band_gap_eV": 0.0, "states_at_fermi_level_per_eV_per_atom": 0.6, "unenhanced_sommerfeld_coefficient_mJ_per_K2_per_mol_of_atoms": 1.42, "density_g_per_cm3": 5.38, "volume_Å3_per_atom": 17.63, "magnetic_order": "none", "dimensions_of_bonding": 3, "is_polar": false, "nearest_neighbours_Å": {"Mg–Cu": 2.62, "Sc–Cu": 2.74, "Y–Cu": 2.91}, "neighbours": {"Y": "8 Cu (2 at 2.91 and 6 at 2.94 Å) and 6 Sc at 3.39 Å", "Sc": "8 Cu (7 at 2.74 to 2.82 and 1 at 3.44 Å), 3 Mg at 3.18 Å and 3 Y at 3.39 Å", "Mg": "8 Cu (2 at 2.62 and 6 at 2.82 Å) and 6 Sc at 3.18 Å", "Cu1": "4 Sc (3 at 2.74 and 1 at 2.82 Å), 3 Mg at 2.82 Å, 1 Y at 2.91 Å and 3 Cu at 3.08 Å", "Cu2": "1 Mg at 2.62 Å, 4 Sc (3 at 2.75 and 1 at 3.44 Å), 3 Y at 2.94 Å and 3 Cu at 3.08 Å"}, "lowest_mixture_of_other_formulas": [{"formula": "ScCu", "space_group": "Pm-3m", "share_of_atoms": 0.417, "formation_energy_eV_per_atom": -0.27, "structure_is_from": "the Materials Project"}, {"formula": "Y2MgCu2", "space_group": "P4/mbm", "share_of_atoms": 0.288, "formation_energy_eV_per_atom": -0.232, "structure_is_from": "the Materials Project"}, {"formula": "ScMgCu4", "space_group": "F-43m", "share_of_atoms": 0.25, "formation_energy_eV_per_atom": -0.226, "structure_is_by_analogy": true}, {"formula": "Y5Mg13Cu5", "space_group": "Cmcm", "share_of_atoms": 0.046, "formation_energy_eV_per_atom": -0.157, "structure_is_from": "the Materials Project"}], "energy_above_that_mixture_meV_per_atom": 52}, "notes_on_the_results": {"notes": ["The formation energy is relative to hcp Y (ferromagnetic in r²SCAN, unlike the real metal; the moments lower that metal by about 40 meV per Y atom), hcp Sc (ferromagnetic in r²SCAN, unlike the real metal; the moments lower that metal by about 40 meV per Sc atom), hcp Mg and fcc Cu.", "No lower state came from starting with parallel or opposed spins."]}, "run_times": {"relaxation_and_ground_state": ["The learned potential PET-MAD, first guess at the structure, which DFT may not use (8 atoms): 17 s on 4 vCPUs (AMD EPYC).", "r²SCAN single point, 9 runs: from 8 s (8 atoms, 64 k-points, spin-polarised) to 30 s (16 atoms, 128 k-points, spin-polarised, light settings) on 4 vCPUs (AMD EPYC), summing to 2.4 min.", "r²SCAN single point, 2 runs (16 atoms, 128 k-points, spin-polarised, light settings): 15 to 19 s each on 16 vCPUs (AMD EPYC).", "r²SCAN relaxation (8 atoms, 256 k-points, 7 steps): 21 s on 4 vCPUs (AMD EPYC).", "r²SCAN single point with band energies (8 atoms, 392 k-points, bands at 180 k-points): 9 s on 16 vCPUs (AMD EPYC).", "Together these used 24 vCPU-minutes."]}}